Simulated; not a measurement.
{"formula": "VNi4Pd3", "space_group": "I4/mmm", "property": "plasma frequency and Fermi velocity", "method": {"name": "r²SCAN", "program": "The DFT code and BoltzTraP2 26.3.1", "known_error": "In our tests on 28 metals, its plasma frequencies missed the measured ones by 13% in the median and were mostly too high, most of all in the magnets Fe and FeSn, at 1.7 and 2.6 times the measured."}, "notes": ["BoltzTraP2 interpolated the bands from 1368 irreducible k-points. The sums over the Fermi surface are at 300 K, without spin–orbit coupling. The plasma frequency is Drude's, unscreened. All electrons are taken to have one mean free path λ, which isn't calculated. Correlations that make electrons heavier are left out.", "These are the figures of the magnetic order that is given, and can change much with that order."], "caution": "The crystal's structure or ground state is in some doubt; see the notes after the results.", "structure": {"cell": {"a": 3.752, "c": 14.116}, "sites": [["V", "2a", 0, 0, 0], ["Ni", "8g", 0, 0.5, 0.1196], ["Pd", "2b", 0, 0, 0.5], ["Pd", "4e", 0, 0, 0.2516]], "relaxed_in": "r²SCAN", "starting_structure": "a calculated one from the Alexandria database"}, "values": {"plasma_frequency_eV": 3.54, "rms_fermi_velocity_1e5_m_per_s": 2.69, "resistivity_times_mean_free_path_1e-16_ohm_m2": 13.1, "lowest_plasma_frequency_eV": 3.11, "highest_plasma_frequency_eV": 3.74, "resistivity_times_mean_free_path_along_best_axis_1e-16_ohm_m2": 12.2, "resistivity_times_mean_free_path_along_worst_axis_1e-16_ohm_m2": 15.2, "spin_polarisation_of_current_percent": 7}, "ground_state": {"method": "r²SCAN", "program": "dft", "energy_above_hull_meV_per_atom": 86, "magnetic_order": "ferrimagnetic"}, "notes_on_the_results": {"notes": ["The plasma frequency is 3.74 eV in the ab plane and 3.11 along c, with a root mean square of 3.54.", "The resistivity times λ is 12.2 × 10⁻¹⁶ Ω m² in the ab plane and 15.2 along c, with a harmonic mean of 13.1.", "The mean plasma frequency is 2.60 eV for the majority spin and 2.41 eV for the minority spin, which add in squares. In these sums the two spins have 0.19 and 0.64 states per eV and atom, with root-mean-square velocities of 4.15 and 2.08 × 10⁵ m/s. With one relaxation time, the current's spin polarisation is 7%, in favour of the majority spin.", "The remaining notes are on the crystal's structure and ground state.", "DFT often gives a metal weak moments that the real one lacks, so this one's may not be real."]}, "run_times": {"this_property": ["r²SCAN single point with band energies, 10 runs (8 atoms, 1,125 k-points, spin-polarised): from 12 s (bands at 262 k-points) to 26 s (bands at 320 k-points) on 16 vCPUs (AMD EPYC), summing to 3.1 min.", "BoltzTraP2, band interpolation and Boltzmann transport, 4 runs (8 atoms, 23 bands): from 12 s (87 irreducible k-points) to 31 s (1,368 irreducible k-points) on 4 vCPUs (AMD EPYC), summing to 70 s.", "Together these used 54 vCPU-minutes."]}}